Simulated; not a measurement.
{"formula": "SbF3", "space_group": "P4/nmm", "property": "spin–orbit splittings at the band edges", "method": {"name": "r²SCAN with spin–orbit coupling", "program": "dft", "known_error": "In our tests on 11 semiconductors with no atom heavier than tellurium, r²SCAN's split-off energies were typically 5% under the measured ones (in Carrier and Wei, arXiv:cond-mat/0403409), while its gaps are usually too narrow, and its spin splittings have had only one test against measurement (Sakano et al., arXiv:1205.3005)."}, "notes": ["The bands, and so the gap, were made self-consistent with spin–orbit coupling, with no atom moved.", "The crystal has an inversion, which with time reversal keeps every level twofold, so no band's spins are split.", "The remaining notes are on the crystal's structure and ground state.", "The gap of a halide in r²SCAN+rVV10 is typically 25 to 35% too narrow, by our tests.", "With spin–orbit coupling a gap in r²SCAN+rVV10 is usually too narrow, so it needn't be nearer the real one than the gap without."], "structure": {"origin_choice": 2, "cell": {"a": 5.998, "c": 4.981}, "sites": [["Sb", "2c", 0.25, 0.25, 0.0684], ["F", "2c", 0.25, 0.25, 0.6859], ["F", "4d", 0, 0, 0]], "relaxed_in": "r²SCAN+rVV10", "starting_structure": "a calculated one from the Open Quantum Materials Database"}, "values": {"r²SCAN_gap_without_the_coupling_eV": 3.97, "r²SCAN_gap_with_the_coupling_eV": 3.59, "valence_top_at": "Z", "conduction_bottom_at": "Z", "valence_spin_splitting_meV": 0, "valence_spin_splitting_coefficient_α_eV_Å": 0, "conduction_spin_splitting_meV": 0, "conduction_spin_splitting_coefficient_α_eV_Å": 0}, "measured": ["Measured on SbF3 (Ama2): optical gap 4.3 eV (UV-vis-NIR absorption edge)."], "ground_state": {"method": "r²SCAN+rVV10", "program": "dft", "energy_above_hull_meV_per_atom": 94, "magnetic_order": "none"}, "notes_on_the_results": {"notes": ["Without the coupling, the conduction edge at Z has three levels within 883 meV. With it, the second pair of levels there lies 641 meV higher than the first, and the third 1.33 eV higher. The closest fit to one threefold level has a split-off energy of 777 meV. That doesn't count as a value, since levels so far apart may be unrelated, and fit by chance.", "Without the coupling, the valence edge isn't a threefold level that lies clear of the other bands, so it gets no split-off energy.", "The remaining notes are on the crystal's structure and ground state.", "The crystal lies 94 meV per atom above another structure of this formula, a measured one (COD 1527327) in space group Ama2."]}, "run_times": {"this_property": ["r²SCAN single point, 2 runs (8 atoms): 6 s (48 k-points) and 7 s (200 k-points) on 4 vCPUs (AMD EPYC).", "r²SCAN single point with band energies, 2 runs (8 atoms, 48 k-points): 5 s (bands at 3 k-points) and 9 s (bands at 60 k-points) on 4 vCPUs (AMD EPYC).", "r²SCAN+SOC single point with band energies (8 atoms, 48 k-points, with a search for the band edges over many further k-points): 7 s on 16 vCPUs (AMD EPYC).", "Together these used 3.7 vCPU-minutes."]}}